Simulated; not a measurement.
{"formula": "ZnGeP2", "space_group": "I-42d", "property": "the band gap in LAK, TASK, mTASK or HLE17, semilocal stand-ins for a hybrid", "method": {"name": "a meta-GGA made for gaps, starting from the crystal as relaxed in r²SCAN", "program": "VASP 6.6.1", "settings": {"functional": "HLE17"}, "run_in": "HLE17", "in_general": "Each meta-GGA is self-consistent on the ground state's structure and magnetic order, without spin–orbit coupling. In our tests against measured gaps, mean errors for s–p semiconductors and wide-gap insulators were: TASK +0.1 and −0.5 eV, mTASK +0.4 and +0.5, LAK −0.2 and −2.4, HLE17 −0.3 and −1.7, and r²SCAN −0.6 and −2.5. All were low for oxides with empty d shells, and TASK averaged −0.7 in oxides and fluorides. VASP gives the levels, and our own scripts find the band edges. Any check in GPAW calls Libxc through a wrapper of our own for LAK and HLE17, and makes some of its PAW files afresh.", "caveats": ["HLE17's authors scaled its exchange and correlation empirically, partly to match semiconductors' measured band gaps, and this crystal may have been among those used."]}, "values": {"band_gap_in_HLE17_in_eV": 1.67, "excess_of_the_least_direct_gap_over_the_band_gap_in_HLE17_in_eV": 0}, "structure": {"cell": {"a": 5.447, "c": 10.73}, "sites": [["Zn", "4a", 0, 0, 0], ["Ge", "4b", 0, 0, 0.5], ["P", "8d", 0.2542, 0.25, 0.125]], "relaxed_in": "r²SCAN", "starting_structure": "a measured one from the Crystallography Open Database"}, "notes_on_the_results": {"notes": ["Band gap in HLE17, by VASP, on the structure that r²SCAN gave: 1.67 eV, direct, at Γ.", "Band gap in r²SCAN itself, by our DFT code in the ground state: 1.43 eV, indirect, from Γ to a point near k = (0.14, 0, 1). Here k is in the reciprocal axes of the conventional cell."]}, "run_times": {"this_calculation": ["VASP, HLE17 ground state and band-edge search (8 atoms, 75 k-points): 1.7 min on 16 vCPUs (AMD EPYC)."]}}